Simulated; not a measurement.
{"formula": "Th3WN6", "space_group": "Cmc2_1", "property": "electric field gradients and quadrupole couplings", "method": {"name": "r²SCAN", "program": "dft", "known_error": "In our tests on 74 crystals, 83 quadrupole couplings of various elements lay typically 10% from the measured ones, and within 25% four times in five, though small ones can be far off."}, "notes": ["The gradients are for atoms at rest. Vzz is the tensor's principal value of largest size. A coupling is the size of eQVzz/h, for the isotope's tabulated quadrupole moment Q (Stone, IAEA, INDC(NDS)-0833, 2021). A site's number counts its element's sites in the structure's order.", "Spin–orbit coupling is left out, which can move the gradients at and beside Th and W. In our tests it moved some heavy elements' by next to nothing, and Bi's in Bi₂Se₃ by over half.", "The remaining notes are on the crystal's structure and ground state.", "The gap in r²SCAN is typically 20 to 30% too narrow, by our tests."], "caution": "Some of these results are doubtful; see the notes after them.", "structure": {"cell": {"a": 9.417, "b": 11.947, "c": 5.748}, "sites": [["Th", "4a", 0, 0.1015, 0], ["Th", "8b", 0.2002, 0.3959, 0.0258], ["W", "4a", 0, 0.3055, 0.566], ["N", "4a", 0, 0.2895, 0.2371], ["N", "4a", 0, 0.4504, 0.6817], ["N", "8b", 0.1518, 0.2412, 0.7231], ["N", "8b", 0.1593, 0.008, 0.2672]], "relaxed_in": "r²SCAN", "starting_structure": "a calculated one from the Open Quantum Materials Database"}, "values": {"sites": {"Th1": {"Vzz_1e21_V_per_m2": -10.8, "asymmetry": 0.77, "isotope": "229Th", "quadrupole_coupling_size_MHz": 815, "highest_NQR_line_MHz": 224}, "Th2": {"Vzz_1e21_V_per_m2": -33.0, "asymmetry": 0.72, "isotope": "229Th", "quadrupole_coupling_size_MHz": 2484, "highest_NQR_line_MHz": 688}, "W": {"Vzz_1e21_V_per_m2": -32.0, "asymmetry": 0.2}, "N1": {"Vzz_1e21_V_per_m2": -1.01, "asymmetry": 0.13, "Vzz_axis": "along c (towards a neighbouring W)", "isotope": "14N", "quadrupole_coupling_size_MHz": 0.498, "highest_NQR_line_MHz": 0.39}, "N2": {"Vzz_1e21_V_per_m2": -2.23, "asymmetry": 0.04, "Vzz_axis": "towards a neighbouring W", "isotope": "14N", "quadrupole_coupling_size_MHz": 1.1, "highest_NQR_line_MHz": 0.838}, "N3": {"Vzz_1e21_V_per_m2": -1.63, "asymmetry": 0.37, "Vzz_axis": "at 31° to its shortest bond (to W)", "isotope": "14N", "quadrupole_coupling_size_MHz": 0.804, "highest_NQR_line_MHz": 0.677}, "N4": {"Vzz_1e21_V_per_m2": -1.08, "asymmetry": 0.91, "Vzz_axis": "at 38° to its shortest bond (to Th)", "isotope": "14N", "quadrupole_coupling_size_MHz": 0.535, "highest_NQR_line_MHz": 0.523}}}, "ground_state": {"method": "r²SCAN", "program": "dft", "energy_above_hull_meV_per_atom": 0, "magnetic_order": "none"}, "notes_on_the_results": {"notes": ["By Löwdin's projections, N2's p orbital along the axis of Vzz holds 1.38 electrons, and the two across it 1.37 each on average; N3's p orbital along the axis of Vzz holds 1.38 electrons, and the two across it 1.37 each on average; N4's p orbital along the axis of Vzz holds 1.37 electrons, and the two across it 1.36 each on average. These counts move charge from anions to cations, so they compare only between sites with like neighbours, and to about 0.03 electron. In our tests an imbalance of under 0.2 electron followed the gradient poorly.", "We haven't compared a gradient at Th1, Th2 and W with measurement, so the known error doesn't cover it.", "Where the asymmetry is near 1, Vzz's sign and axis say little."]}, "run_times": {"this_property": ["r²SCAN single point with electric field gradients (20 atoms, 120 k-points): 42 s on 4 vCPUs (Intel Xeon).", "r²SCAN single point (20 atoms, 120 k-points): 51 s on 4 vCPUs (Intel Xeon).", "Together these used 6.2 vCPU-minutes."]}}